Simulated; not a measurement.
{"formula": "HfTaC2", "space_group": "P4/mmm", "property": "relaxed structure and formation energy", "method": {"name": "r²SCAN", "program": "dft", "known_error": "On alloys and other crystals with few anions or none in our tests, it missed measured formation enthalpies by 0.05 eV per atom and volumes by 1.5% on average. Its competing phases and elements may have used any of our builds. Put on one zero, their energies agreed within 0.13 meV per atom in nine of ten, but about one magnetic run in fifty ended in another state."}, "notes": ["A learned potential took the relaxation's first steps, and DFT finished it. No distortion of lower symmetry was looked for, except any that an order of spins or orbitals brings, so the crystal may be unstable against one.", "The values with spin–orbit coupling rest on a further run, with no atom moved. All the others leave it out.", "The hull is built from a list of measured and predicted phases of these elements, in the same method. Most of those were relaxed by a learned potential and then loosely by DFT, which in a few left the potential's cell as it was.", "In our tests the cohesive energies of 22 transition metals missed by 0.4 eV per atom on average, and a compound carries its elements' errors in proportion.", "The states at the Fermi level are averaged over about 0.1 eV.", "A label such as C1 counts that element's sites, in the structure's order.", "The formation energy is relative to hcp Hf, bcc Ta and graphite."], "structure": {"cell": {"a": 3.216, "c": 4.529}, "sites": [["Hf", "1a", 0, 0, 0], ["Ta", "1d", 0.5, 0.5, 0.5], ["C", "1b", 0, 0, 0.5], ["C", "1c", 0.5, 0.5, 0]], "relaxed_in": "r²SCAN", "before_relaxation": {"source": "a calculated one from the Open Quantum Materials Database", "space_group": "P4/mmm", "cell": {"a": 3.221, "c": 4.546}, "sites": [["Hf", "1a", 0, 0, 0], ["Ta", "1d", 0.5, 0.5, 0.5], ["C", "1b", 0, 0, 0.5], ["C", "1c", 0.5, 0.5, 0]]}}, "values": {"formation_energy_eV_per_atom": -0.904, "energy_above_hull_meV_per_atom": 27, "cohesive_energy_eV_per_atom": 8.29, "band_gap_eV": 0.0, "states_at_fermi_level_per_eV_per_atom": 0.26, "unenhanced_sommerfeld_coefficient_mJ_per_K2_per_mol_of_atoms": 0.6, "density_g_per_cm3": 13.59, "volume_Å3_per_atom": 11.71, "magnetic_order": "none", "formation_energy_with_spin_orbit_eV_per_atom": -0.901, "band_gap_with_spin_orbit_eV": 0.0, "states_at_fermi_level_with_spin_orbit_per_eV_per_atom": 0.26, "dimensions_of_bonding": 3, "is_polar": false, "nearest_neighbours_Å": {"Hf–C": 2.26, "Ta–C": 2.26}, "neighbours": {"Hf": "6 C (2 at 2.26 and 4 at 2.27 Å), 8 Ta at 3.21 Å and 4 Hf at 3.22 Å [HfC₆ octahedron]", "Ta": "6 C (2 at 2.26 and 4 at 2.27 Å), 8 Hf at 3.21 Å and 4 Ta at 3.22 Å [TaC₆ octahedron]", "C1": "2 Hf at 2.26 Å and 4 Ta at 2.27 Å", "C2": "2 Ta at 2.26 Å and 4 Hf at 2.27 Å"}, "lowest_mixture_of_other_formulas": [{"formula": "HfTa2C3", "space_group": "Immm", "share_of_atoms": 0.6, "formation_energy_eV_per_atom": -0.847, "structure_is_from": "Alexandria"}, {"formula": "Hf3TaC4", "space_group": "Cmmm", "share_of_atoms": 0.4, "formation_energy_eV_per_atom": -1.021, "structure_is_from": "Alexandria"}], "energy_above_that_mixture_meV_per_atom": 12}, "measured": ["Measured on Ta0.5Hf0.5C (alloy, rock salt, Fm-3m): density 13.6 g/cm³ (X-ray diffraction)."], "notes_on_the_results": {"notes": ["Through its 6 C, Hf shares edges with 4 Hf and 8 Ta, and corners with 6 Hf (Hf–C–Hf 180°). Through its 6 C, Ta shares edges with 8 Hf and 4 Ta, and corners with 6 Ta (Ta–C–Ta 180°).", "The crystal lies 27 meV per atom above another structure of this formula, one from the Materials Project in space group R-3m. That structure has a formation energy of −0.931 eV per atom and 11.7 Å³ per atom, and is listed with 4 atoms in its primitive cell. On its own mesh of k-points, that structure's gap is zero in r²SCAN.", "No lower state came from starting with parallel spins."]}, "run_times": {"relaxation_and_ground_state": ["The learned potential PET-MAD, first guess at the structure, which DFT may not use (4 atoms): 12 s on 4 vCPUs (AMD EPYC).", "r²SCAN single point, 4 runs (4 atoms): from 6 s (245 k-points, spin-polarised) to 7 s (640 k-points, spin-polarised, light settings) on 4 vCPUs (AMD EPYC), summing to 26 s.", "r²SCAN relaxation (4 atoms, 768 k-points, 5 steps): 10 s on 4 vCPUs (AMD EPYC).", "r²SCAN relaxation (4 atoms, 4,500 k-points, 5 steps): 11 s on 16 vCPUs (AMD EPYC).", "r²SCAN single point with band energies (4 atoms, 864 k-points, bands at 366 k-points): 11 s on 4 vCPUs (AMD EPYC).", "r²SCAN single point with density of states (4 atoms, 2,916 k-points): 13 s on 4 vCPUs (AMD EPYC).", "r²SCAN+SOC single point with density of states (4 atoms, 2,916 k-points): 10 s on 16 vCPUs (AMD EPYC).", "Together these used 10 vCPU-minutes."]}}